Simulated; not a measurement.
{"formula": "Sr4Au2O", "space_group": "I4/mmm", "property": "relaxed structure and formation energy", "method": {"name": "r²SCAN", "program": "dft", "known_error": "On alloys and other crystals with few anions or none in our tests, it missed measured formation enthalpies by 0.05 eV per atom and volumes by 1.5% on average. Its competing phases and elements may have used any of our builds. Put on one zero, their energies agreed within 0.13 meV per atom in nine of ten, but about one magnetic run in fifty ended in another state."}, "notes": ["A learned potential took the relaxation's first steps, and DFT finished it. No distortion of lower symmetry was looked for, except any that an order of spins or orbitals brings, so the crystal may be unstable against one.", "The values with spin–orbit coupling rest on a further run, with no atom moved. All the others leave it out.", "The hull is built from a list of measured and predicted phases of these elements, in the same method. Most of those were relaxed by a learned potential and then loosely by DFT, which in a few left the potential's cell as it was.", "In our tests the cohesive energies of 22 transition metals missed by 0.4 eV per atom on average, and a compound carries its elements' errors in proportion.", "The states at the Fermi level are averaged over about 0.1 eV.", "A label such as Sr1 counts that element's sites, in the structure's order.", "The formation energy is relative to fcc Sr (ferromagnetic in r²SCAN, unlike the real metal; the moments lower that metal by about 8 meV per Sr atom), fcc Au and O₂ molecules.", "Our list of phases has no other structure of this formula, so none was compared."], "structure": {"cell": {"a": 4.948, "c": 16.33}, "sites": [["Sr", "4c", 0, 0.5, 0], ["Sr", "4e", 0, 0, 0.1748], ["Au", "4e", 0, 0, 0.3675], ["O", "2a", 0, 0, 0]], "relaxed_in": "r²SCAN", "before_relaxation": {"source": "a calculated one from the Alexandria database", "space_group": "I4/mmm", "cell": {"a": 4.975, "c": 16.619}, "sites": [["Sr", "4c", 0, 0.5, 0], ["Sr", "4e", 0, 0, 0.1754], ["Au", "4e", 0, 0, 0.3674], ["O", "2a", 0, 0, 0]]}}, "values": {"formation_energy_eV_per_atom": -1.273, "energy_above_hull_meV_per_atom": 72, "cohesive_energy_eV_per_atom": 3.68, "band_gap_eV": 0.0, "states_at_fermi_level_per_eV_per_atom": 0.37, "unenhanced_sommerfeld_coefficient_mJ_per_K2_per_mol_of_atoms": 0.87, "density_g_per_cm3": 6.32, "volume_Å3_per_atom": 28.55, "magnetic_order": "none", "formation_energy_with_spin_orbit_eV_per_atom": -1.279, "band_gap_with_spin_orbit_eV": 0.0, "states_at_fermi_level_with_spin_orbit_per_eV_per_atom": 0.36, "dimensions_of_bonding": 3, "is_polar": false, "nearest_neighbours_Å": {"Sr–O": 2.47, "Sr–Au": 3.15}, "neighbours": {"Sr1": "2 O at 2.47 Å (180° apart) and 4 Au at 3.29 Å", "Sr2": "1 O at 2.85 Å and 5 Au (1 at 3.15 and 4 at 3.57 Å)", "Au": "9 Sr (1 at 3.15, 4 at 3.29 and 4 at 3.57 Å)", "O": "6 Sr (4 at 2.47 and 2 at 2.85 Å) [OSr₆ octahedron, uneven bonds]"}, "shortest_distances_of_other_pairs_Å": {"Sr–Sr": 3.5}, "lowest_mixture_of_other_formulas": [{"formula": "Sr3Au2", "space_group": "R-3", "share_of_atoms": 0.714, "formation_energy_eV_per_atom": -0.693, "structure_is_from": "the Materials Project"}, {"formula": "SrO", "space_group": "Fm-3m", "share_of_atoms": 0.286, "formation_energy_eV_per_atom": -2.976, "structure_is_from": "the Materials Project"}], "energy_above_that_mixture_meV_per_atom": 72}, "notes_on_the_results": {"notes": ["No moments survive from a start with parallel spins."]}, "run_times": {"relaxation_and_ground_state": ["The learned potential PET-MAD, first guess at the structure, which DFT may not use (7 atoms): 9 s on 4 vCPUs (AMD EPYC).", "r²SCAN single point, 4 runs (7 atoms): from 7 s (75 k-points, spin-polarised) to 12 s (512 k-points) on 4 vCPUs (AMD EPYC), summing to 35 s.", "r²SCAN relaxation (7 atoms, 243 k-points, 4 steps): 13 s on 4 vCPUs (AMD EPYC).", "r²SCAN single point with band energies (7 atoms, 243 k-points, bands at 127 k-points): 15 s on 4 vCPUs (AMD EPYC).", "r²SCAN single point with density of states (7 atoms, 147 k-points, 1,176-point k-mesh for the density of states): 20 s on 4 vCPUs (AMD EPYC).", "r²SCAN+SOC single point with density of states (7 atoms, 147 k-points, 1,176-point k-mesh for the density of states): 10 s on 16 vCPUs (AMD EPYC).", "Together these used 8.8 vCPU-minutes."]}}